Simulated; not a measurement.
{"formula": "Rh2AgGa2", "space_group": "P4/mbm", "property": "relaxed structure and formation energy", "method": {"name": "r²SCAN", "program": "dft", "known_error": "On alloys and other crystals with few anions or none in our tests, it missed measured formation enthalpies by 0.05 eV per atom and volumes by 1.5% on average. Its competing phases and elements may have used any of our builds. Put on one zero, their energies agreed within 0.13 meV per atom in nine of ten, but about one magnetic run in fifty ended in another state."}, "notes": ["A learned potential took the relaxation's first steps, and DFT finished it. No distortion of lower symmetry was looked for, except any that an order of spins or orbitals brings, so the crystal may be unstable against one.", "The hull is built from a list of measured and predicted phases of these elements, in the same method. Most of those were relaxed by a learned potential and then loosely by DFT, which in a few left the potential's cell as it was.", "In our tests the cohesive energies of 22 transition metals missed by 0.4 eV per atom on average, and a compound carries its elements' errors in proportion.", "The states at the Fermi level are averaged over about 0.1 eV.", "The formation energy is relative to fcc Rh, fcc Ag and α-Ga.", "Our list of phases has no other structure of this formula, so none was compared."], "structure": {"cell": {"a": 7.127, "c": 2.907}, "sites": [["Rh", "4g", 0.1529, 0.6529, 0], ["Ag", "2b", 0, 0, 0.5], ["Ga", "4h", 0.3575, 0.8575, 0.5]], "relaxed_in": "r²SCAN", "before_relaxation": {"source": "a calculated one from the Alexandria database", "space_group": "P4/mbm", "cell": {"a": 7.206, "c": 2.932}, "sites": [["Rh", "4g", 0.1524, 0.6524, 0], ["Ag", "2b", 0, 0, 0.5], ["Ga", "4h", 0.3567, 0.8567, 0.5]]}}, "values": {"formation_energy_eV_per_atom": -0.486, "energy_above_hull_meV_per_atom": 96, "cohesive_energy_eV_per_atom": 4.37, "band_gap_eV": 0.0, "states_at_fermi_level_per_eV_per_atom": 0.35, "unenhanced_sommerfeld_coefficient_mJ_per_K2_per_mol_of_atoms": 0.81, "density_g_per_cm3": 10.19, "volume_Å3_per_atom": 14.77, "magnetic_order": "none", "dimensions_of_bonding": 3, "is_polar": false, "nearest_neighbours_Å": {"Rh–Ga": 2.52, "Ag–Ga": 2.74}, "neighbours": {"Rh": "6 Ga (2 at 2.52 and 4 at 2.56 Å), 3 Rh (2 at 2.91 and 1 at 3.08 Å) and 4 Ag at 3.07 Å", "Ag": "4 Ga at 2.74 Å, 2 Ag at 2.91 Å and 8 Rh at 3.07 Å", "Ga": "6 Rh (2 at 2.52 and 4 at 2.56 Å), 2 Ag at 2.74 Å and 3 Ga (1 at 2.87 and 2 at 2.91 Å)"}, "lowest_mixture_of_other_formulas": [{"formula": "RhGa", "space_group": "Pm-3m", "share_of_atoms": 0.8, "formation_energy_eV_per_atom": -0.727, "structure_is_from": "the Materials Project"}, {"formula": "Ag", "share_of_atoms": 0.2}], "energy_above_that_mixture_meV_per_atom": 96}, "notes_on_the_results": {"notes": ["No lower state came from starting with parallel spins."]}, "run_times": {"relaxation_and_ground_state": ["The learned potential PET-MAD, first guess at the structure, which DFT may not use (10 atoms): 11 s on 4 vCPUs (AMD EPYC).", "r²SCAN single point, 5 runs (10 atoms): from 8 s (216 k-points, light settings) to 16 s (72 k-points, spin-polarised) on 4 vCPUs, summing to 57 s.", "r²SCAN relaxation (10 atoms, 252 k-points, 4 steps): 14 s on 4 vCPUs (Intel Xeon).", "r²SCAN relaxation (10 atoms, 576 k-points, 4 steps): 10 s on 16 vCPUs (AMD EPYC).", "r²SCAN single point with band energies (10 atoms, 288 k-points, bands at 168 k-points): 8 s on 16 vCPUs (AMD EPYC).", "Together these used 10 vCPU-minutes."]}}